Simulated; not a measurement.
{"film": "amorphous InGaZnO₄ of low density (5.53 g/cm³)", "defect": "one added H", "method": "Plane-wave PAW DFT in VASP 6.6.1, with the potentials In_d, Ga_d_GW, Zn, O and H, at 450 eV, in a periodic amorphous cell of about 72 metal atoms, made self-consistent at the one k-point (¼, ¼, ¼). Each run begins with a rough one in PBEsol, which in a charged cell gives a BRMIX warning, as it starts from neutral atoms. Every run is a single point at a structure that r²SCAN relaxed in our DFT code, in a cell that a learned potential had quenched. A defect's structure is a minimum from a search about one site. It needn't be the lowest there, nor its charge the stable one. The cell has one defect for about 100 O, and a uniform background cancels any charge. Its O are matched to the perfect film's by the least movement, which also names any vacant site, and a distance from the defect is from the nearest of that site and its H. r²SCAN and LAK are meta-GGAs, and HSE06 is a screened hybrid. A quadrupole coupling, as NMR sees it, is C_Q = eQV_zz/h, where V_zz is the largest principal value in size of the electric field gradient at the nucleus, with the atoms at rest and no spin. η is that tensor's asymmetry, from 0 to 1, and near 1 the sign of C_Q means little. Q is 2.85783 for ²H, −25.58 for ¹⁷O, 772 for ¹¹⁵In, 107 for ⁷¹Ga and 122 for ⁶⁷Zn, in mb (Pyykkö, Mol. Phys. 116, 1328, 2018), the last good to 8%. The cores are frozen, so their polarisation is left out. The atoms described are any H, any hydroxyl's O, the nearest metal to any H on metal and, where electrons are trapped, the nearby metal or pair of metals whose spheres gain most s electrons in r²SCAN. Beside an H, those must also match the metals that hold the electrons in our DFT code. If that leaves no O or no metal, the most changed one is added, which is that within 4 Å whose 1s level the defect moves most, up or down. In, Ga and Zn count as bonded to O within 2.65, 2.35 and 2.5 Å, and to H within 2.45, 2.2 and 2.25, and H to O within 1.3.", "film's_making": "The film is modelled by 8 cubic, periodic and stoichiometric cells of 168 atoms, with no surface and no hydrogen of their own. A learned potential cooled each from a melt, at 10 K/ps from 1,900 to 700 K, in a swollen box that it then released, which left it less dense, with wider voids. r²SCAN relaxed the cells to zero pressure, though a cube keeps a shear stress of about 1 GPa, and aged them: it put a vacancy (neutral, and +2) or a proton at each O, or a hydride beside each metal atom, relaxed, undid that and relaxed again, and kept any form that was over 0.04 eV lower with no O–O or metal–metal bond. A wider search can still find lower ones. A sputtered or ALD film isn't made so, and its structure may differ.", "known_errors": "Against PySCF's r²SCAN with all electrons in 11 small molecules, the gradients at In, Ga and Zn were on average 10 to 12% too small with the usual potentials, and 2 to 4% with semicore ones, which free the next s and p shells. With either they were about 4% too small at O, and 3% too large at H. In four cells of amorphous InGaZnO₄, semicore potentials raised In's by 10%, Ga's by 9% and Zn's by 4%. No value here is corrected for that. In five defects' cells with the usual potentials, a cutoff of 600 eV or four k-points moved an element's in r²SCAN by under 1% on average. No larger cell was tried, and no second code has repeated a film.", "lab_check": "Against seven measured couplings of Zn, Ga and O in crystalline oxides and hydroxides, r²SCAN's median miss was 20%, which misses our bar of 15%, LAK's 20% and HSE06's 18%. r²SCAN's were 20 to 26% too small at three Ga, 43% at the one Zn, and up to 17% too large at three O. With semicore potentials, which we tried afterwards, its median miss was 18%. We found none at In or H, or in a film.", "series": "Quadrupole couplings: added H atoms in amorphous InGaZnO₄ of low density (5.53 g/cm³)", "cell": {"name": "cell 8, site 88", "atoms_with_no_defect": "In24 Ga24 Zn24 O96", "side_Å": 13.19, "film's_density_g/cm³": 5.53}, "charge": "+1", "hydrogen_is": "a hydroxyl", "atoms_within_4_Å_of_the_defect_or_described_below,_by_their_numbers_in_this_cell,_xyz_in_Å": "H 168: 0.00 0.00 0.00; O 86: 0.31 0.93 0.06; O 141: -1.11 -1.53 0.50; Zn 66: -0.53 1.53 1.91; Ga 47: 2.14 1.21 -0.52; Zn 59: -0.83 2.01 -1.31; Ga 33: -0.17 -1.70 2.03; O 105: 0.35 -0.01 2.90; Zn 62: -0.67 -2.78 -1.00; O 88: 1.53 -2.16 1.56; O 73: -0.47 1.04 -2.93; O 92: -2.33 0.72 1.99; O 156: 3.12 -0.05 0.40; O 143: 2.28 1.18 -2.31; Zn 54: -3.00 -1.45 1.13; O 113: -1.81 -1.85 -2.39; O 95: -2.65 2.15 -0.93; O 130: 1.21 -3.15 -1.14; In 9: 2.65 -0.59 2.40; Ga 30: -3.39 1.47 0.59; O 107: 0.27 3.61 -1.11; O 163: -1.12 3.29 1.54; Ga 24: -1.58 -0.31 -3.45; O 104: 3.01 2.61 0.25", "nuclei": [{"nucleus": "²H of atom 168", "is": "a hydroxyl's H", "neighbours_(and_how_many_O_each_metal_has)": "nearest O at 0.986 and 1.96 Å; its O has Ga at 1.94 Å (4 O), Zn at 2.08 Å (4 O), Zn at 2.11 Å (4 O)", "C_Q_MHz": {"r²SCAN": 0.234, "LAK": 0.234, "HSE06": 0.235}, "η": {"r²SCAN": 0.01, "LAK": 0.01, "HSE06": 0.01}}, {"nucleus": "¹⁷O of atom 86", "is": "a hydroxyl's O", "neighbours_(and_how_many_O_each_metal_has)": "Ga at 1.94 Å (4 O), Zn at 2.08 Å (4 O), Zn at 2.11 Å (4 O); H at 0.986 Å", "from_the_defect_Å": 0.99, "in_the_perfect_film": "Ga at 1.81 Å (4 O), Zn at 1.93 Å (4 O), Zn at 1.93 Å (4 O)", "moved_from_there_Å": 0.12, "in_the_perfect_film_in_r²SCAN": {"C_Q_MHz": 4.35, "η": 0.78}, "C_Q_MHz": {"r²SCAN": -5.34, "LAK": -5.58, "HSE06": -5.39}, "η": {"r²SCAN": 0.6, "LAK": 0.55, "HSE06": 0.61}}, {"nucleus": "⁷¹Ga of atom 47", "is": "the most changed metal within 4 Å", "neighbours": "O at 1.79, 1.82, 1.85 and 1.94 Å; nearest metal Ga at 3.01 Å", "from_the_defect_Å": 2.51, "in_the_perfect_film": "O at 1.81, 1.82, 1.83 and 1.90 Å; nearest metal Zn at 2.96 Å", "moved_from_there_Å": 0.1, "in_the_perfect_film_in_r²SCAN": {"C_Q_MHz": 18.7, "η": 0.47}, "C_Q_MHz": {"r²SCAN": 19.0, "LAK": 19.0, "HSE06": 19.5}, "η": {"r²SCAN": 0.91, "LAK": 0.92, "HSE06": 0.94}}], "other_atoms_within_4_Å": {"columns": "the atom (and its neighbours), its distance from the defect in Å, C_Q in MHz in the perfect film in r²SCAN, the same here in r²SCAN, LAK and HSE06, and η here in r²SCAN", "rows": ["O 141 (GaZn2) 1.96 5.18 -3.45 -3.28 -3.58 0.84", "Zn 66 (4 O) 2.50 27.9 26.2 26.4 26.8 0.95", "Zn 59 (4 O) 2.54 16.7 23.8 24.3 24.5 0.53", "Ga 33 (4 O) 2.65 -21.4 21.3 21.4 22.2 0.96", "O 105 (InGa2Zn) 2.92 -2.40 2.03 1.96 -2.12 0.98", "Zn 62 (4 O) 3.03 17.7 19.9 20.2 20.3 0.27", "O 88 (InGa2) 3.08 5.53 5.49 5.09 5.71 0.46", "O 73 (Ga2Zn) 3.14 5.21 5.35 4.86 5.56 0.63", "O 92 (Ga2Zn2, was Ga2Zn) 3.15 4.42 4.15 3.99 4.25 0.94", "O 156 (In2Ga, was In2Ga2) 3.15 2.23 3.81 3.53 4.00 0.44", "O 143 (Ga2Zn) 3.45 5.30 5.39 4.91 5.60 0.82", "Zn 54 (5 O, was 4 O) 3.52 -16.6 -14.4 -14.7 -14.9 0.47", "O 113 (GaZn3) 3.52 -2.00 -1.98 -1.86 -2.09 0.36", "O 95 (InGaZn) 3.54 5.33 5.48 5.12 5.67 0.27", "O 130 (InGaZn) 3.56 5.68 5.62 5.11 5.86 0.28", "In 9 (5 O) 3.63 471 524 515 551 0.28", "Ga 30 (4 O) 3.74 20.9 21.7 21.6 22.3 0.55", "O 107 (Ga2Zn) 3.79 5.09 4.62 4.29 4.79 0.35", "O 163 (GaZn3) 3.80 2.81 -3.46 -3.32 -3.54 0.87", "Ga 24 (4 O) 3.81 -11.8 -11.9 -11.8 -12.3 0.83", "O 104 (InGa2) 4.00 4.77 4.89 4.48 5.14 0.11"]}, "run_times": ["r²SCAN ground state, with core levels and field gradients, in VASP, 2 runs (168 to 169 atoms): 898 to 925 s each on 16 vCPUs (AMD EPYC).", "LAK ground state, with core levels and field gradients, in VASP (169 atoms): 992 s on 16 vCPUs (Intel Xeon).", "HSE06 ground state, with core levels and field gradients, in VASP (169 atoms): 3,245 s on 16 vCPUs (AMD EPYC)."]}